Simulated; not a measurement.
{"formula": "CaNdInBr6", "space_group": "P-31c", "property": "refractive index and optical absorption", "method": {"name": "r²SCAN+rVV10 by independent particles, moved to HSE06's gap, without excitons, local fields, phonons or spin–orbit coupling", "program": "our DFT code", "known_error": "We have no test with 4f electrons held in the core, and in our tests on 54 other crystals with direct gaps over 1.2 eV, it missed the refractive index measured below the gap by 3% on average."}, "notes": ["The 4f electrons of Nd are held in the core, so every transition from or to them is missing, and the real crystal can absorb light below these onsets.", "Spin–orbit coupling, which is left out, may lower the onsets.", "The onsets share the error of HSE06's gap. In our tests on six semiconductors with 4f electrons in the core, HSE06's gap was narrower than the measured one, mostly an edge of absorption, by 0.35 eV on average and by up to 0.6.", "The remaining notes are on the crystal's structure and ground state.", "Nd is calculated as trivalent, with its 4f electrons held in the core, so their moment and levels are left out. Its PAW file is pslibrary's, regenerated with an added f projector that was set by agreement with VASP.", "The gap in r²SCAN+rVV10 is usually too narrow, but the 4f levels that are left out, above all Pr's and Tb's, can really lie inside a wide gap, and make the real one narrower still."], "structure": {"cell": {"a": 7.469, "c": 13.546}, "sites": [["Ca", "2c", "1/3", "2/3", 0.25], ["Nd", "2d", "2/3", "1/3", 0.25], ["In", "2b", 0, 0, 0], ["Br", "12i", -0.0011, 0.3678, 0.628]], "relaxed_in": "r²SCAN+rVV10", "starting_structure": "a calculated one from the Alexandria database"}, "values": {"refractive_index_at_long_wavelengths": 1.91, "electronic_permittivity": 3.67, "refractive_index_at_589_nm": 1.99, "refractive_index_at_589_nm_by_polarisation": {"across c": 1.99, "along c": 1.98}, "birefringence_at_long_wavelengths": 0.013, "birefringence_at_589_nm": 0.011, "abbe_number": 17, "onset_of_direct_absorption_at_1_per_μm_eV": 3.87, "onset_above_band_gap_eV": 0.26, "onset_of_direct_absorption_at_10_per_μm_eV": 4.04, "direct_absorption_at_589_nm_per_μm": 0, "efficiency_of_an_ideal_solar_cell_0.5_μm_thick_by_direct_absorption_percent": 0.1}, "ground_state": {"method": "r²SCAN+rVV10", "program": "our DFT code", "energy_above_hull_meV_per_atom": 54, "magnetic_order_without_4f_moments": "none"}, "notes_on_the_results": {"notes": ["Every transition is moved up by 0.56 eV, which makes the least direct gap 3.81 eV, as in HSE06. The band gap in HSE06 is 3.61 eV, and without phonons nothing is absorbed between the two.", "The transition across r²SCAN+rVV10's least direct gap, at Γ, is weak: its Kane energy 2|p|²/m is 0.86 eV, as a mean over polarisations (1.3 across c and 0.00 along c). That is summed over the 2 transitions within about 0.03 eV of the lowest. The first transition at that point whose mean Kane energy is 1 eV or more lies 0.70 eV higher.", "Some polarisation reaches 1 per μm at 3.84 eV, and at 3.99 eV all of them do, a spread of 0.15 eV. By axis, it is first reached at 3.84 eV across c and 3.99 eV along c.", "Up to 11 eV, the mean ε₂, smoothed by 0.1 eV, has peaks of 3.6 at 4.2 eV, 4.8 at 5.6 eV, 4.4 at 7.3 eV and 3.4 at 9.0 eV."]}, "run_times": {"this_property": ["Our DFT code, HSE06 single point with band energies (18 atoms, 12 k-points, bands at 4 k-points): 3.8 min on 16 vCPUs (Intel Xeon).", "Our DFT code, r²SCAN+rVV10 single point with independent-particle optics (18 atoms, 32 k-points, 207 bands, k·p interpolation between the k-points): 2.6 min on 4 vCPUs (Intel Xeon).", "Our DFT code, r²SCAN+rVV10 single point with independent-particle optics (18 atoms, 32 k-points, 1 k-point for the optics, 64 empty bands): 66 s on 4 vCPUs (Intel Xeon).", "Together these used 75 vCPU-minutes."]}}